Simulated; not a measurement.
{"formula": "CrAsO4", "space_group": "I4_1md", "property": "band gap", "method": {"name": "HSE06, without phonons or spin–orbit coupling", "program": "dft", "known_error": "In our tests on 44 magnetic insulators of 3d metals, HSE06 missed the measured gap, mostly an edge of absorption, by 0.7 eV on average, and was usually too wide."}, "notes": ["Whether the gap is direct is judged in the zone of the magnetic cell, which is twice as large as the crystal's primitive cell and folds its bands.", "The remaining notes are on the crystal's structure and ground state.", "r²SCAN+U can choose the wrong magnetic order, or give one to a crystal that really has none."], "caution": "The crystal's structure or ground state is in some doubt; see the notes after the results.", "values": {"band_gap_eV": 2.19, "gap_type": "indirect", "least_direct_gap_eV": 2.46, "sizes_of_the_largest_moments_within_atomic_spheres_μB": {"Cr": 2.39}}, "structure": {"cell": {"a": 6.278, "c": 5.844}, "sites": [["Cr", "4a", 0, 0, 0], ["As", "4a", 0, 0, 0.4829], ["O", "8b", 0, 0.1903, 0.7266], ["O", "8b", 0, 0.1907, 0.2587]], "relaxed_in": "r²SCAN+U (U = 1 eV on Cr)", "starting_structure": "a calculated one from the Open Quantum Materials Database"}, "ground_state": {"method": "r²SCAN+U", "program": "dft", "energy_above_hull_meV_per_atom": 26, "band_gap_eV": 0.9, "magnetic_order": "antiferromagnetic"}, "notes_on_the_results": {"notes": ["The remaining notes are on the crystal's structure and ground state.", "The crystal lies 26 meV per atom above another structure of this formula, one from our own calculations in space group Pbcn.", "Another structure of this formula, one from the Materials Project in space group Imma, lies 9 meV per atom below the crystal."]}, "run_times": {"this_property": ["HSE06 single point (24 atoms, 32 k-points, spin-polarised): 46 s on 16 vCPUs (Intel Xeon)."]}}